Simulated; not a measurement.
{"formula": "Sm3ReO8", "space_group": "P2_1/c", "property": "orbital make-up of the electronic states", "method": {"name": "r²SCAN, with Löwdin's projections of the states", "program": "our DFT code", "known_error": "In our tests on 61 crystals, our DFT code and VASP agreed within 0.05 eV on a centre and 1 point on a share nine times in ten, but another choice of orbitals often changes a share by 10 to 60% of itself, and typically moves a centre by 0.1 eV, or by 0.3 for an early metal's d and 0.7 for a metal's p."}, "notes": ["Our DFT code projects the states on free atoms' orbitals, made orthogonal by Löwdin's method, and our own script averages over energy, so counts and shares are approximate.", "A shell's centre is the mean energy of the middle 80% of its filled states, over all its element's atoms, and its marks are the means around their 10% and 90% points. Its count includes its share of the bonds, so a formally empty shell has one too.", "What a shell has below the lowest energy that is counted, as in the 2s bands of N, O and F, is left out, so its count can be short.", "Energies are from the valence-band top, and states are counted down to −12 eV. A shell may have gaps between its marks, so its centre is a mean and needn't be a level. Weight in a distant band can pull a mark far out, and the centre too.", "The shares of the highest filled and the lowest empty state are means over any states that are degenerate with them. Those within 0.3 eV can differ, since a flatter band nearby can outweigh that state.", "The rest of the states lies in shells that aren't named, such as most elements' outer s, or in no orbital, as between the atoms. Most metals' empty p shells aren't projected on, so their neighbours' counts and shares take in part of that weight.", "The d shell of Sm is wide enough to take in part of the neighbours' states, so its weight in the filled states can be too high.", "These states are calculated without spin–orbit coupling, which would split Re 5d.", "The remaining notes are on the crystal's structure and ground state.", "Sm is calculated as trivalent, with its 4f electrons held in the core, so their moment and levels are left out. Its PAW file is pslibrary's, regenerated with an added f projector that was set by agreement with VASP.", "Sm's empty 4f level may really lie below the conduction band, and narrow the gap.", "The gap in r²SCAN is usually too narrow, unless a real 4f level lies inside it.", "The ground state's values with spin–orbit coupling are our DFT code's without it, plus the changes that VASP finds in r²SCAN, since our DFT code can't add it with our PAW files that hold 4f electrons in the core."], "caution": "The crystal's structure or ground state is in some doubt; see the notes after the results.", "values": {"filled_shells": {"Sm 5d": {"electrons_per_atom": 1.2, "centre_eV": -2.34, "lower_mark_eV": -5.2, "upper_mark_eV": -0.8}, "Re 5d": {"electrons_per_atom": 3.8, "centre_eV": -5.28, "lower_mark_eV": -5.7, "upper_mark_eV": -3.9}, "O 2p": {"electrons_per_atom": 4.8, "centre_eV": -2.1, "lower_mark_eV": -5.2, "upper_mark_eV": -0.5}}, "shares_within_0.3_eV_of_the_valence_band_top_percent": {"O 2p": 93, "Sm 5d": 4, "Re 5d": 1, "the rest": 3}, "shares_within_0.3_eV_of_the_conduction_band_bottom_percent": {"Re 5d": 54, "O 2p": 35, "Sm 5d": 7, "the rest": 4}, "shares_of_the_highest_filled_state_percent": {"O 2p": 90, "Sm 5d": 4, "Re 5d": 3, "the rest": 3}, "shares_of_the_lowest_empty_state_percent": {"Re 5d": 55, "O 2p": 32, "Sm 5d": 9, "the rest": 3}}, "structure": {"cell": {"a": 7.341, "b": 6.1, "c": 14.688, "beta": 110.89}, "sites": [["Sm", "4e", 0.0966, 0.2402, 0.2011], ["Sm", "4e", 0.1614, 0.2017, 0.446], ["Sm", "4e", 0.3955, 0.6876, 0.3338], ["Re", "4e", 0.321, 0.7451, 0.0906], ["O", "4e", 0.0915, 0.6983, 0.9825], ["O", "4e", 0.1462, 0.0285, 0.8407], ["O", "4e", 0.1698, 0.6522, 0.1689], ["O", "4e", 0.1859, 0.5287, 0.827], ["O", "4e", 0.2515, 0.0415, 0.0957], ["O", "4e", 0.3769, 0.0486, 0.5896], ["O", "4e", 0.4714, 0.2043, 0.7895], ["O", "4e", 0.4745, 0.699, 0.5211]], "relaxed_in": "r²SCAN", "starting_structure": "a measured one from the Crystallography Open Database"}, "ground_state": {"method": "r²SCAN", "program": "our DFT code", "energy_above_hull_meV_per_atom": 0, "magnetic_order_without_4f_moments": "none"}, "notes_on_the_results": {"notes": ["The remaining notes are on the crystal's structure and ground state.", "Learned potentials relaxed some other structures of this formula and put them higher, and DFT didn't calculate them, so one may still be lower."]}, "run_times": {"this_property": ["Our DFT code, r²SCAN single point with density of states (48 atoms, 48 k-points, 288-point k-mesh for the density of states): 2.4 min on 16 vCPUs (AMD EPYC)."]}}